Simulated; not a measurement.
{"formula": "LiCaTmF6", "space_group": "P4_2nm", "property": "point defect", "of": {"defect": "F vacancy", "site": ["F", "4c", 0.2022, 0.2022, 0.5066]}, "method": {"name": "DD-RSH-CAM supercell at one k-point, with the atoms held where r²SCAN left them after a search in PBEsol, and corrected for its size", "program": "VASP 6.6.1, with our DFT code for the band gap and the permittivities, and pydefect 0.10.1 for the correction", "known_error": "Seven anion vacancies' levels were 0.2 eV from measured ones on average."}, "notes": ["The remaining notes are on the crystal's structure and ground state.", "Tm is calculated as trivalent, with its 4f electrons held in the core, so their moment and levels are left out. Its PAW file is pslibrary's, regenerated with an added f projector that was set by agreement with VASP.", "Tm's empty 4f level may really lie below the conduction band, and narrow the gap.", "The gap in r²SCAN is usually too narrow, unless a real 4f level lies inside it."], "caution": "Some of these results are doubtful; see the notes after them.", "values": {"host_band_gap_eV": 13.6, "stable_charges": [1, 0, -1], "further_charges_may_be_stable": true, "transition_levels": [{"charges": "+1/0", "above_valence_band_eV": 10.77, "below_conduction_band_eV": 2.83}, {"charges": "0/-1", "above_valence_band_eV": 11.66, "below_conduction_band_eV": 1.94}]}, "structure": {"cell": {"a": 4.992, "c": 10.065}, "sites": [["Li", "2a", 0, 0, 0], ["Ca", "2a", 0, 0, 0.3307], ["Tm", "2a", 0, 0, 0.6644], ["F", "4c", 0.1859, 0.1859, 0.8314], ["F", "4c", 0.1982, 0.1982, 0.1565], ["F", "4c", 0.2022, 0.2022, 0.5066]], "relaxed_in": "r²SCAN", "starting_structure": "a calculated one from the Alexandria database"}, "ground_state": {"method": "r²SCAN", "program": "our DFT code", "energy_above_hull_meV_per_atom": 112, "magnetic_order_without_4f_moments": "none"}, "notes_on_the_results": {"notes": ["Charges from +1 to −1 were calculated, in a supercell of 72 atoms whose images lie 10.0 Å apart. There, at one mean-value k-point, away from Γ, VASP relaxed eight defect structures with PBEsol, and then, with r²SCAN, the best at each charge that the defect held. A relaxation stops, often at its first step in the second functional, once it is predicted to gain under 4 meV more in the first or 8 meV in the second, and that gain is counted. One that runs out of steps may have up to 50 meV left. The size correction (after Kumagai and Oba) uses a static permittivity of 7.3 to 8.4 by axis. Of three sites it is on the one that is lowest at a charge of +1, by 0.00 and 0.21 eV in PBEsol. Its other charges were started only there, and on another site its levels may differ.", "VASP then ran DD-RSH-CAM on three of the defect's structures and on the perfect cell, with the atoms held. Those are the states that were stable in r²SCAN or might become so, and the hybrid hasn't tested any other charge. The valence-band top is the perfect cell's highest level, moved by r²SCAN's step from its k-point to the true top, and the gap of 13.6 eV is DD-RSH-CAM's by our DFT code. The 4f electrons of Tm are held in the core, so any band edge, level or trapping that they would bring is left out. DD-RSH-CAM's share of exact exchange falls from 100% at short range to 48% at long range, which is the inverse of the crystal's electronic permittivity, and is half way between at 0.3 Å.", "As the Fermi level rises through the gap, the defect's charge seems to go from +1 to 0, then −1. (+1/0) lies 10.77 eV above the valence-band top and 2.83 eV below the conduction-band bottom. (0/−1) lies 11.66 eV above the valence-band top and 1.94 eV below the conduction-band bottom.", "Counting from the valence-band top, the study from r²SCAN's energies, in HSE06's gap of 9.3 eV, has (+1/0) at 7.59 eV; (0/−1) at 8.34 eV. That puts (+1/0) 1.66 eV and (0/−1) 0.91 eV below HSE06's conduction-band bottom.", "At a charge of +1, its nearest Li (at first 2.10 Å away) moves about 0.35 Å outwards, its nearest Tm (at first 2.14 Å away) moves about 0.75 Å outwards, and its nearest Ca (at first 2.27 Å away) moves about 0.1 Å inwards. At a charge of 0, with one unpaired electron and 71% of the atoms' spin on one Tm, its nearest Li (at first 2.10 Å away) moves about 0.25 Å outwards, its nearest Tm (at first 2.14 Å away) moves about 0.25 Å outwards, and its nearest Ca (at first 2.27 Å away) moves about 0.15 Å inwards. At a charge of −1, its nearest Li (at first 2.10 Å away) moves about 0.15 Å outwards, its nearest Tm (at first 2.14 Å away) moves about 0.15 Å outwards, and its nearest Ca (at first 2.27 Å away) moves about 0.2 Å inwards.", "The study in r²SCAN has these doubts, which the hybrid hasn't tested. A separate search, for the crystal's doping limits, found this defect lower, with a formation energy at the valence-band top of 9.09 eV at a charge of −1 and 17.84 eV at −2, though perhaps on another site. So a stable charge or a level may be missing or wrong here.", "In the study in r²SCAN, the last electron at a charge of −1 is bound hardly more deeply, if at all, than one that traps itself in the perfect crystal, which gains 1.38 eV with its self-interaction avoided. So it may belong or pass to the host, and that charge may not be stable. In our tests on seven alkali halides, DD-RSH-CAM's gap was within 0.45 eV of the measured one in five, and 0.8 and 1.3 eV too wide in the two fluorides. So this gap may be too wide, and levels may lie nearer one edge or both than is given."]}, "run_times": {"this_property": ["Our DFT code, r²SCAN DFPT permittivity and Born charges with their ground state (18 atoms, 75 k-points): 90 s on 16 vCPUs (Intel Xeon).", "Our DFT code, RPA@r²SCAN dielectric matrix at one q-point with its ground state (18 atoms, 4 k-points, 1,046 empty bands, 150 eV screening cutoff): 24 s on 16 vCPUs (Intel Xeon).", "Our DFT code, DD-RSH-CAM single point (18 atoms, 18 k-points): 35 s on 16 vCPUs (Intel Xeon).", "Our DFT code, r²SCAN single point (18 atoms, 75 k-points): 27 s on 4 vCPUs (Intel Xeon).", "Our DFT code, HSE06 single point (18 atoms, 18 k-points): 24 s on 16 vCPUs (Intel Xeon).", "Our DFT code, r²SCAN single point with band energies (18 atoms, 64 k-points, bands at 4 k-points): 14 s on 4 vCPUs (Intel Xeon).", "Our DFT code, r²SCAN DFPT Γ-point phonons, permittivity and Born charges with their ground state (18 atoms, 75 k-points): 9.6 min on 16 vCPUs (Intel Xeon).", "pydefect, finite-size charge corrections, 9 runs: 2 to 3 s each on 4 vCPUs (Intel Xeon), summing to 20 s.", "Its runs, timed or not, include those on the perfect crystal, and the semilocal search for the defect's structures."]}}